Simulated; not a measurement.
{"formula": "Ca5Ge3O11", "space_group": "P-1", "property": "phonon spectrum", "method": {"name": "harmonic phonons by finite displacements in r²SCAN", "program": "The DFT code for the forces and phonopy 4.13 for the interpolation, with our own scripts for the force constants and sums", "known_error": "In our tests of r²SCAN on insulators without moments, the highest optical frequency at Γ, without any longitudinal shift, was typically 1.3% from the measured one (91 crystals) and the entropy at 298 K 1.2% (62), with nine in ten within about 6 and 4%, but one soft polar mode was 30% too low."}, "notes": ["The force constants are from frozen waves at 8 distinct wavevectors, on a superlattice that is at least 13 Å across.", "The LO–TO splitting is from Born charges and ε∞ found by perturbation theory with r²SCAN.", "The optical frequencies at Γ are without the shift of the longitudinal modes.", "The sums over the modes are given whether or not the crystal survives to each temperature, and leave out anharmonicity and thermal expansion.", "An instability between the calculated wavevectors could be missed, as could a weak one to a uniform strain.", "The Debye temperature is that of a Debye spectrum with the same mean frequency, and can lie far from the usual one, which rests on the sound waves.", "The dispersion's lines are in the reciprocal axes of the conventional cell, and run from Γ up to the wave that doubles the primitive cell. A point with * is interpolated, which is least sure for the lowest branches, and can make a real mode imaginary. At ζ = 0 the longitudinal modes have their shift for that direction. Only the lowest and the highest modes are listed, and … stands for the rest.", "Wavevectors q are in the reciprocal axes of the conventional cell.", "The remaining notes are on the crystal's structure and ground state.", "The gap in r²SCAN is typically 20 to 30% too narrow, by our tests."], "structure": {"cell": {"a": 6.96, "b": 6.981, "c": 11.019, "alpha": 85.45, "beta": 84.47, "gamma": 77.53}, "sites": [["Ca", "2i", 0.0032, 0.0325, 0.2431], ["Ca", "2i", 0.0747, 0.4506, 0.7536], ["Ca", "2i", 0.2887, 0.7009, 0.0044], ["Ca", "2i", 0.318, 0.6743, 0.4931], ["Ca", "2i", 0.4596, 0.0947, 0.7681], ["Ge", "2i", 0.1939, 0.1828, 0.4636], ["Ge", "2i", 0.2059, 0.2142, 0.0159], ["Ge", "2i", 0.4542, 0.4263, 0.2675], ["O", "2i", 0.0107, 0.6859, 0.8946], ["O", "2i", 0.0251, 0.7118, 0.6051], ["O", "2i", 0.1319, 0.1533, 0.8766], ["O", "2i", 0.1645, 0.1579, 0.621], ["O", "2i", 0.248, 0.5779, 0.2117], ["O", "2i", 0.2834, 0.9664, 0.3873], ["O", "2i", 0.2924, 0.9941, 0.1025], ["O", "2i", 0.3658, 0.3414, 0.4237], ["O", "2i", 0.3742, 0.3612, 0.9633], ["O", "2i", 0.3991, 0.7788, 0.7956], ["O", "2i", 0.4085, 0.4274, 0.6696]], "relaxed_in": "r²SCAN", "starting_structure": "a measured one from the Crystallography Open Database"}, "values": {"has_imaginary_modes": false, "highest_frequency_cm-1": 848, "optical_frequencies_at_gamma_cm-1": [31, 59, 81, 92, 96, 97, 101, 109, 110, 115, 126, 127, 131, 132, 138, 142, 143, 145, 148, 154, 156, 156, 173, 178, 179, 184, 185, 188, 193, 200, 206, 206, 210, 213, 218, 222, 235, 237, 240, 245, 245, 248, 249, 252, 255, 259, 263, 264, 266, 280, 284, 288, 290, 291, 297, 298, 302, 305, 314, 321, 321, 326, 331, 334, 342, 347, 353, 358, 367, 369, 380, 383, 383, 390, 397, 400, 401, 408, 412, 416, 419, 425, 429, 439, 447, 450, 458, 523, 531, 689, 691, 702, 705, 706, 707, 730, 737, 742, 748, 750, 754, 764, 765, 772, 783, 793, 798, 804, 806, 810, 822], "highest_longitudinal_frequency_at_gamma_cm-1": 848, "frequencies_at_zone_boundary_cm-1": {"q = (0, 0, 1/2)": [28, 38, 51, 52, 53, 76, 91, 94, 97, 103, 109, 120, 120, 123, 127, 128, 132, 135, 141, 143, 148, 149, 154, 158, 159, 162, 171, 172, 180, 184, 193, 196, 196, 200, 211, 216, 218, 229, 230, 235, 237, 238, 238, 245, 249, 253, 253, 258, 262, 263, 263, 268, 282, 287, 289, 290, 296, 298, 303, 306, 308, 312, 318, 318, 327, 332, 336, 340, 346, 362, 364, 366, 366, 371, 383, 393, 394, 400, 403, 409, 413, 417, 422, 424, 429, 437, 442, 449, 458, 466, 531, 542, 689, 699, 704, 707, 707, 710, 730, 738, 748, 749, 753, 760, 768, 771, 783, 793, 794, 798, 804, 805, 811, 835], "q = (1/2, 1/2, 0)": [49, 76, 84, 87, 91, 92, 103, 109, 113, 115, 120, 124, 131, 132, 133, 139, 140, 142, 146, 152, 153, 160, 160, 165, 168, 172, 173, 178, 181, 186, 194, 200, 201, 207, 210, 212, 216, 219, 222, 225, 230, 232, 238, 242, 245, 249, 252, 252, 257, 268, 270, 274, 274, 277, 283, 283, 288, 290, 293, 303, 305, 309, 317, 325, 327, 331, 337, 339, 351, 353, 355, 355, 361, 368, 380, 384, 386, 391, 394, 399, 401, 401, 425, 430, 438, 446, 452, 471, 471, 481, 509, 522, 697, 697, 701, 707, 710, 711, 726, 740, 743, 748, 755, 768, 768, 776, 780, 795, 797, 801, 808, 808, 817, 819], "q = (1/2, 1/2, 1/2)": [57, 64, 80, 90, 103, 104, 105, 110, 112, 118, 121, 121, 128, 129, 134, 137, 140, 144, 144, 150, 155, 158, 163, 167, 168, 174, 176, 179, 186, 187, 191, 193, 196, 202, 208, 212, 214, 223, 227, 227, 229, 229, 233, 245, 248, 249, 252, 258, 259, 266, 270, 271, 274, 276, 279, 280, 286, 290, 302, 303, 309, 310, 321, 321, 324, 328, 333, 343, 351, 353, 356, 357, 363, 368, 369, 380, 383, 387, 397, 401, 402, 420, 424, 429, 443, 446, 451, 451, 475, 485, 509, 521, 693, 698, 702, 706, 711, 712, 728, 740, 740, 751, 757, 769, 770, 772, 784, 796, 798, 798, 809, 810, 811, 818], "q = (1/2, 0, 0)": [64, 68, 78, 83, 87, 90, 98, 103, 108, 110, 115, 120, 121, 127, 131, 134, 140, 144, 150, 153, 154, 160, 167, 171, 174, 174, 176, 176, 178, 184, 188, 192, 194, 199, 204, 206, 208, 217, 220, 221, 227, 230, 243, 246, 249, 251, 252, 252, 262, 265, 266, 267, 272, 274, 276, 284, 291, 299, 303, 305, 316, 317, 322, 323, 326, 331, 335, 343, 352, 356, 358, 363, 365, 367, 383, 386, 393, 395, 399, 403, 408, 415, 417, 420, 442, 445, 449, 459, 465, 471, 518, 523, 691, 693, 700, 705, 712, 714, 733, 744, 745, 752, 755, 765, 768, 771, 778, 783, 788, 798, 802, 806, 831, 835], "q = (0, 1/2, 0)": [65, 71, 74, 82, 83, 93, 103, 107, 108, 110, 115, 117, 120, 128, 130, 132, 138, 146, 150, 150, 152, 156, 165, 167, 168, 171, 179, 180, 183, 185, 188, 194, 197, 201, 204, 208, 210, 220, 222, 225, 226, 230, 242, 243, 248, 248, 253, 255, 259, 263, 266, 267, 268, 276, 280, 288, 291, 293, 305, 308, 308, 312, 321, 327, 331, 334, 334, 344, 349, 355, 355, 361, 369, 370, 382, 391, 393, 395, 398, 400, 404, 413, 418, 420, 437, 450, 451, 458, 471, 472, 518, 523, 690, 693, 702, 704, 707, 713, 734, 744, 747, 748, 752, 765, 768, 769, 777, 782, 791, 802, 802, 805, 832, 834], "q = (0, 1/2, 1/2)": [70, 75, 84, 85, 92, 93, 98, 104, 104, 106, 111, 122, 128, 132, 134, 140, 141, 145, 150, 150, 152, 155, 159, 161, 162, 168, 175, 179, 180, 184, 191, 192, 199, 202, 206, 212, 216, 216, 220, 224, 229, 232, 239, 240, 247, 252, 253, 254, 258, 258, 266, 270, 275, 279, 281, 284, 291, 299, 299, 305, 311, 314, 318, 320, 328, 332, 342, 344, 346, 352, 359, 366, 370, 374, 379, 384, 389, 392, 395, 401, 408, 408, 422, 426, 437, 443, 452, 462, 465, 478, 518, 523, 689, 696, 698, 706, 706, 721, 737, 740, 746, 750, 752, 765, 768, 769, 778, 781, 792, 800, 802, 803, 825, 839], "q = (1/2, 0, 1/2)": [71, 77, 87, 88, 94, 97, 97, 101, 104, 105, 114, 122, 128, 132, 134, 135, 138, 142, 143, 152, 153, 156, 160, 164, 164, 166, 175, 179, 180, 185, 193, 193, 195, 197, 206, 207, 214, 218, 220, 225, 227, 235, 238, 246, 249, 250, 251, 254, 259, 261, 268, 269, 271, 275, 282, 284, 284, 301, 301, 303, 313, 316, 323, 323, 325, 332, 342, 344, 344, 356, 358, 364, 370, 373, 383, 384, 388, 390, 398, 404, 405, 410, 421, 428, 439, 444, 450, 459, 464, 473, 519, 523, 689, 695, 697, 706, 707, 726, 732, 740, 747, 754, 755, 766, 769, 770, 778, 783, 787, 799, 802, 802, 827, 839]}, "dispersion_cm-1": {"(ζ, 0, 0)": {"ζ = 0": [0, 0, 0, 31, 64, 81, 92, 96, 98, 101, 109, 110, 118, 127, 129, 131, 132, "…", 798, 804, 807, 822, 840], "ζ = 1/4*": [36, 44, 56, 74, 83, 86, 93, 98, 103, 107, 109, 113, 120, 125, 127, "…", 798, 803, 804, 827, 838], "ζ = 1/2": [64, 68, 78, 83, 87, 90, 98, 103, 108, 110, 115, 120, 121, 127, 131, "…", 798, 802, 806, 831, 835]}, "(0, ζ, 0)": {"ζ = 0": [0, 0, 0, 31, 61, 81, 93, 96, 99, 101, 109, 110, 115, 127, 130, 131, 132, "…", 798, 804, 807, 822, 838], "ζ = 1/4*": [36, 42, 59, 72, 80, 90, 99, 100, 102, 105, 108, 113, 117, 126, 126, "…", 800, 804, 804, 827, 837], "ζ = 1/2": [65, 71, 74, 82, 83, 93, 103, 107, 108, 110, 115, 117, 120, 128, 130, "…", 801, 802, 805, 832, 834]}, "(0, 0, ζ)": {"ζ = 0": [0, 0, 0, 31, 59, 81, 92, 96, 97, 101, 109, 110, 117, 126, 127, 131, 132, "…", 798, 804, 807, 810, 835], "ζ = 1/4*": [15, 27, 37, 51, 55, 76, 79, 95, 98, 107, 111, 115, 120, 125, 127, "…", 798, 804, 806, 811, 835], "ζ = 1/2": [28, 37, 51, 52, 53, 76, 91, 94, 97, 103, 109, 119, 120, 123, 127, "…", 798, 804, 805, 811, 835]}}, "density_of_states": {"bin_width_cm-1": 50, "percent_of_modes": [1, 6, 11, 11, 11, 12, 9, 9, 7, 3, 2, 0, 0, 2, 6, 7, 4]}, "mean_frequency_cm-1": 355, "mean_frequency_by_element_cm-1": {"Ca": 218, "Ge": 296, "O": 434}, "debye_temperature_of_the_mean_frequency_K": 681, "widest_gap_cm-1": 146, "branch_groups": [{"branches": 90, "range_cm-1": [0, 498], "kinetic_energy_percent": {"O": 50, "Ca": 33, "Ge": 17}}, {"branches": 2, "range_cm-1": [509, 542], "kinetic_energy_percent": {"O": 84, "Ge": 13}}, {"branches": 22, "range_cm-1": [688, 848], "kinetic_energy_percent": {"O": 87, "Ge": 13}}], "zero_point_energy_meV_per_atom": 66.1, "vibrational_free_energy_meV_per_atom": {"50 K": 66, "100 K": 64, "200 K": 55, "298 K": 38, "600 K": -51, "1000 K": -223}, "vibrational_entropy_J_per_K_mol_atoms": {"50 K": 1.2, "100 K": 4.9, "200 K": 13.2, "298 K": 20.2, "600 K": 35.1, "1000 K": 47.2}, "isochoric_heat_capacity_J_per_K_mol_atoms": {"50 K": 2.9, "100 K": 8.4, "200 K": 15.6, "298 K": 19.2, "600 K": 23.1, "1000 K": 24.2}, "isochoric_specific_heat_at_298_K_J_per_g_K": 0.612, "mean_on_site_force_constant_N_per_m": {"Ca": 133, "Ge": 590, "O": 228}, "rms_displacement_along_one_axis_at_298_K_Å": {"Ca": 0.091, "Ge": 0.074, "O": 0.099}, "rms_displacement_along_one_axis_at_0_K_Å": {"Ca": 0.049, "Ge": 0.036, "O": 0.06}, "rms_displacement_by_axis_at_298_K_Å": {"Ca": {"a": 0.093, "b": 0.09, "c": 0.093}, "Ge": {"a": 0.075, "b": 0.074, "c": 0.069}, "O": {"a": 0.1, "b": 0.098, "c": 0.096}}}, "ground_state": {"method": "r²SCAN", "program": "dft", "energy_above_hull_meV_per_atom": 10, "magnetic_order": "none"}, "notes_on_the_results": {"notes": ["The zone's boundary is listed only where a wave doubles the cell. The softest mode there has 37% of its kinetic energy on Ge, 32% on Ca and 30% on O."]}, "run_times": {"this_property": ["r²SCAN single point, 523 runs: from 17 s (38 atoms, 32 k-points) to 66 s (76 atoms, 16 k-points) on 16 vCPUs (AMD EPYC), summing to 5.6 h.", "r²SCAN DFPT permittivity and Born charges with their ground state (38 atoms, 18 k-points, further k-points of its own for the field's response): 39 s on 16 vCPUs (AMD EPYC).", "phonopy, phonon spectrum and thermal properties from given force constants (38 atoms): 63 s on 4 vCPUs (Intel Xeon).", "phonopy, phonon density of states from given force constants (38 atoms): 16 s on 4 vCPUs (Intel Xeon).", "phonopy, phonon dispersion from given force constants (38 atoms): 2 s on 4 vCPUs (Intel Xeon).", "Together these used 90 vCPU-hours."]}}